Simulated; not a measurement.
{"material": "amorphous Hf₀.₆Ti₀.₄O₂ on monolayer MoSe₂", "family": "amorphous insulators on monolayer channels", "design": {"channel": "MoSe2", "host": "Hf", "guest": "Ti", "share": 0.4, "nitrogen": 0}, "what": "one periodic stack of amorphous Hf₀.₆Ti₀.₄O₂ and monolayer MoSe₂, with two interfaces", "formula": "Hf24Mo12Ti16H8O84Se24", "method": "A stack is periodic, with one perfect trigonal prismatic sheet of 12 formula units between the two faces of a film of the insulator. The film was melted and quenched alone by the learned potential PET-MAD, with every mass set to 25 u, and four hydrogens on each face, which extra anions balance (two H₂O in an oxide). Restraints kept it within 21 Å, the anions apart, and each hydrogen on an anion near its face. That potential, with D3's dispersion, laid the sheet on the film and set the stack's height. Then r²SCAN+rVV10 relaxed its atoms for up to about eight steps at Γ, and r²SCAN at one other k-point lined up the sheet and the film's middle by the potentials at their atoms. The insulator's edges are medians over 6 cells of the glass alone, which PET-MAD quenched and r²SCAN relaxed. They are from PBE0 with 1/ε∞ of exact exchange, in one snapshot of PET-MAD's zero-point and 300 K vibrations. The sheet is cut from the 2H crystal, as r²SCAN+rVV10 relaxes that. Its edges are the free sheet's in HSE06, each moved as spin–orbit coupling moves r²SCAN's. The code is our DFT code, but for the crystal, the spin–orbit shifts and the glass's ε∞, which are VASP's.", "check_against_measurements": {"summary": "This method failed its check, against 20 barriers for holes by photoemission on MoS₂ and WS₂ of one or more layers. A change of insulator was 1.31 eV off (root mean square), where 0.5 was allowed and predicting no change gives 1.28. The values were 1.0 eV off, and the worst, one each of TiO₂ and ZnO, 2.5 eV. Three changes of channel on silica were 0.95 eV off, against 0.57. Six conduction edges by internal photoemission were from 0.4 eV too low to 1.4 eV too high. These figures are from before hydrogen was tethered to the anions in the melt. The channel's gap, which the barrier for electrons subtracts, is unchecked, as are the density, the permittivity and the bonds.", "properties": {}}, "caveats": ["The barriers rest on the dipoles of the film's faces, which the potential and the assumed amount of hydrogen set, and the standard errors leave that out. The potential feels no long-range field, and nothing keeps a film unpolarised. So a stack's barriers are for the film's middle, between faces whose own can differ by 2 eV. An insulator that is grown on a sheet may meet it quite differently, and its screening of the sheet's gap isn't included.", "A stack has a gap if r²SCAN gives it over 0.3 eV at its one k-point. The others are averaged in, and the mean is unsound if they are the majority.", "By our own rule, a cell is partly crystallised if its cations' strongest Bragg peak is over half a perfect crystal's. Glassy ones have 0.15 to 0.4 of it, and some lie between.", "The hybrid's gaps of these glasses can miss those of real films by about 2 eV either way. Silica's is 9.9 eV against a measured 8.9 (Afanas'ev and Stesmans, 2000).", "The quick quench leaves defects in some films, such as molecules of water, or silicon with under four anions."], "this_stack": {"electron_barrier_ev": 0.444, "hole_barrier_ev": 3.089, "r2scan_gap_at_one_k_point_ev": 1.188}, "mean_of_all_stacks": {"electron_barrier_ev": 0.868, "hole_barrier_ev": 2.665, "percent_with_a_gap": 100.0}, "partly_crystallised": false, "strongest_bragg_peak_of_the_cations": 0.328, "closest_pair_across_without_hydrogen": {"atoms": "Se–O", "angstrom": 3.03}, "hydrogens_on_no_anion": 0, "oxygens_with_two_or_more_hydrogens": 2, "quench_ps": 14.4, "structure_from_learned_potential": {"lattice_angstrom": [[11.46, 0.0, 0.0], [-5.73, 9.924, 0.0], [0.0, 0.0, 25.256]], "sites_fractional": [["Mo", 0.1923, 0.6996, 0.0669], ["Se", 0.859, 0.3662, 0.001], ["Se", 0.8594, 0.3682, 0.132], ["Mo", 0.3607, 0.034, 0.0674], ["Se", 0.0261, 0.7005, 0.0013], ["Se", 0.0256, 0.6995, 0.1322], ["Mo", 0.1945, 0.2018, 0.0675], ["Se", 0.8597, 0.8665, 0.0017], ["Se", 0.8594, 0.8658, 0.1329], ["Mo", 0.3594, 0.5332, 0.0672], ["Se", 0.0264, 0.1994, 0.0018], ["Se", 0.0265, 0.2007, 0.1323], ["Mo", 0.526, 0.8659, 0.0674], ["Se", 0.1928, 0.5333, 0.0015], ["Se", 0.192, 0.5333, 0.1323], ["Mo", 0.5262, 0.3676, 0.0671], ["Se", 0.1946, 0.0356, 0.0029], ["Se", 0.1931, 0.0335, 0.1328], ["Mo", 0.6927, 0.6997, 0.0672], ["Se", 0.3594, 0.3671, 0.0013], ["Se", 0.3604, 0.3679, 0.1331], ["Mo", 0.8594, 0.0324, 0.0677], ["Se", 0.526, 0.6995, 0.0019], ["Se", 0.5259, 0.6996, 0.1327], ["Mo", 0.6936, 0.2006, 0.0672], ["Se", 0.3597, 0.8671, 0.0017], ["Se", 0.359, 0.866, 0.1326], ["Mo", 0.8593, 0.5336, 0.0665], ["Se", 0.527, 0.2009, 0.0018], ["Se", 0.5271, 0.201, 0.1328], ["Mo", 0.026, 0.8664, 0.067], ["Se", 0.6921, 0.5336, 0.0014], ["Se", 0.6931, 0.5334, 0.1323], ["Mo", 0.0256, 0.3672, 0.0668], ["Se", 0.694, 0.0331, 0.0029], ["Se", 0.6924, 0.0332, 0.133], ["Hf", 0.957, 0.9834, 0.656], ["O", 0.3013, 0.6697, 0.4161], ["O", 0.0978, 0.3396, 0.6209], ["Ti", 0.1341, 0.6065, 0.6027], ["Ti", 0.1943, 0.2934, 0.8227], ["O", 0.8181, 0.5236, 0.397], ["Hf", 0.2454, 0.7724, 0.7678], ["Hf", 0.4575, 0.8032, 0.6706], ["O", 0.871, 0.9492, 0.3656], ["O", 0.8457, 0.2579, 0.5653], ["Ti", 0.9865, 0.4143, 0.7789], ["O", 0.0086, 0.3867, 0.4625], ["Hf", 0.1872, 0.0346, 0.8551], ["O", 0.8583, 0.6783, 0.4812], ["O", 0.5054, 0.5575, 0.4324], ["O", 0.5987, 0.5411, 0.7538], ["Hf", 0.9075, 0.2497, 0.6415], ["O", 0.3195, 0.3935, 0.7044], ["O", 0.1333, 0.0082, 0.6997], ["O", 0.0963, 0.7112, 0.4803], ["O", 0.6199, 0.6856, 0.5324], ["O", 0.1216, 0.5496, 0.5397], ["O", 0.7507, 0.0231, 0.8174], ["O", 0.8412, 0.3091, 0.3486], ["O", 0.2356, 0.2135, 0.6346], ["O", 0.2538, 0.1987, 0.7817], ["O", 0.171, 0.888, 0.8018], ["O", 0.8594, 0.8747, 0.724], ["O", 0.335, 0.6741, 0.7294], ["O", 0.5836, 0.936, 0.7304], ["O", 0.051, 0.5635, 0.4012], ["O", 0.3539, 0.9215, 0.7069], ["O", 0.5301, 0.8023, 0.5923], ["O", 0.2268, 0.3856, 0.4267], ["O", 0.9646, 0.4864, 0.6303], ["Hf", 0.475, 0.9659, 0.5662], ["Ti", 0.0718, 0.2608, 0.4702], ["O", 0.5659, 0.8827, 0.8912], ["O", 0.298, 0.789, 0.6213], ["Ti", 0.5697, 0.8902, 0.8039], ["O", 0.0228, 0.208, 0.3277], ["O", 0.0699, 0.8943, 0.9049], ["O", 0.4068, 0.4553, 0.5784], ["O", 0.7358, 0.257, 0.6772], ["Ti", 0.4281, 0.6214, 0.5629], ["O", 0.4205, 0.2586, 0.5327], ["O", 0.307, 0.42, 0.3299], ["Ti", 0.2705, 0.3993, 0.634], ["Hf", 0.7388, 0.5342, 0.8004], ["O", 0.9881, 0.3869, 0.7119], ["O", 0.3688, 0.2579, 0.4362], ["Ti", 0.1493, 0.5777, 0.4663], ["O", 0.9473, 0.1332, 0.6996], ["O", 0.8943, 0.9076, 0.5191], ["O", 0.541, 0.7244, 0.3418], ["O", 0.371, 0.8458, 0.5062], ["O", 0.1088, 0.5816, 0.7951], ["Hf", 0.8323, 0.4618, 0.6857], ["Hf", 0.5368, 0.2493, 0.4732], ["O", 0.8817, 0.708, 0.8247], ["Hf", 0.3882, 0.5725, 0.3804], ["O", 0.3997, 0.8597, 0.8164], ["Ti", 0.862, 0.1911, 0.3074], ["Hf", 0.3771, 0.8761, 0.4306], ["Hf", 0.2509, 0.1294, 0.5653], ["O", 0.4203, 0.0721, 0.4333], ["O", 0.2069, 0.8649, 0.3947], ["O", 0.1833, 0.2575, 0.5217], ["Ti", 0.6649, 0.8849, 0.3682], ["O", 0.0971, 0.7569, 0.7105], ["O", 0.8259, 0.426, 0.7728], ["Hf", 0.9034, 0.0607, 0.7749], ["O", 0.6008, 0.4534, 0.4855], ["O", 0.3346, 0.5616, 0.504], ["O", 0.3173, 0.4663, 0.8169], ["O", 0.8837, 0.1198, 0.4716], ["Hf", 0.5481, 0.101, 0.7075], ["O", 0.6815, 0.1559, 0.8939], ["Ti", 0.7595, 0.1742, 0.509], ["Hf", 0.7351, 0.8852, 0.5648], ["O", 0.5583, 0.7318, 0.7997], ["Hf", 0.9928, 0.8225, 0.7633], ["Hf", 0.7056, 0.6566, 0.6833], ["O", 0.8477, 0.636, 0.7264], ["O", 0.3409, 0.0304, 0.597], ["O", 0.7283, 0.8146, 0.434], ["O", 0.5619, 0.9279, 0.407], ["O", 0.9198, 0.7582, 0.3391], ["O", 0.5766, 0.1478, 0.5292], ["O", 0.0731, 0.7379, 0.5907], ["O", 0.7325, 0.2837, 0.4552], ["Hf", 0.0259, 0.8225, 0.5275], ["Hf", 0.1963, 0.8854, 0.6486], ["O", 0.2228, 0.1277, 0.3473], ["Ti", 0.2848, 0.1987, 0.7083], ["O", 0.4323, 0.1934, 0.7007], ["O", 0.8717, 0.2371, 0.2384], ["O", 0.0741, 0.9539, 0.5992], ["Hf", 0.2264, 0.0483, 0.4183], ["Hf", 0.4339, 0.5728, 0.7556], ["O", 0.8644, 0.0559, 0.608], ["O", 0.5398, 0.6766, 0.6836], ["O", 0.7226, 0.0223, 0.318], ["Hf", 0.3806, 0.398, 0.4881], ["O", 0.0169, 0.2635, 0.8028], ["O", 0.7019, 0.5014, 0.6496], ["Ti", 0.9013, 0.9612, 0.446], ["O", 0.5568, 0.0053, 0.6392], ["O", 0.6322, 0.3984, 0.854], ["O", 0.0824, 0.1339, 0.4257], ["O", 0.7987, 0.8044, 0.6257], ["O", 0.3755, 0.103, 0.8768], ["Hf", 0.9917, 0.7047, 0.412], ["O", 0.1817, 0.2051, 0.8809], ["O", 0.0112, 0.9918, 0.8074], ["O", 0.6624, 0.9922, 0.5292], ["O", 0.188, 0.9976, 0.5034], ["Ti", 0.1867, 0.2592, 0.36], ["Ti", 0.6785, 0.635, 0.4736], ["O", 0.3015, 0.581, 0.6202], ["Hf", 0.5614, 0.2032, 0.8538], ["Ti", 0.8732, 0.4045, 0.4079], ["O", 0.0177, 0.893, 0.4328], ["O", 0.5789, 0.148, 0.7835], ["H", 0.9022, 0.8351, 0.3453], ["H", 0.9319, 0.0311, 0.3463], ["H", 0.8399, 0.6838, 0.3245], ["H", 0.9331, 0.235, 0.2128], ["H", 0.7414, 0.1388, 0.8721], ["H", 0.6008, 0.9762, 0.9029], ["H", 0.992, 0.8184, 0.8889], ["H", 0.4703, 0.8369, 0.8987]]}, "structure_after_r2scan": {"lattice_angstrom": [[11.46, 0.0, 0.0], [-5.73, 9.924, 0.0], [0.0, 0.0, 25.256]], "sites_fractional": [["Mo", 0.2173, 0.72, 0.0669], ["Se", 0.8842, 0.3871, 0.0006], ["Se", 0.8836, 0.3879, 0.1322], ["Mo", 0.3847, 0.0543, 0.0667], ["Se", 0.0509, 0.7204, 0.0012], ["Se", 0.0508, 0.7201, 0.1327], ["Mo", 0.2186, 0.2212, 0.0672], ["Se", 0.8842, 0.8872, 0.0015], ["Se", 0.8845, 0.8864, 0.1333], ["Mo", 0.3842, 0.5531, 0.067], ["Se", 0.0505, 0.2198, 0.0016], ["Se", 0.0515, 0.2213, 0.1327], ["Mo", 0.5506, 0.8862, 0.067], ["Se", 0.2175, 0.5534, 0.001], ["Se", 0.2174, 0.5536, 0.1327], ["Mo", 0.5508, 0.3872, 0.0666], ["Se", 0.2179, 0.0549, 0.0017], ["Se", 0.2185, 0.054, 0.1328], ["Mo", 0.7176, 0.7205, 0.0673], ["Se", 0.3839, 0.3868, 0.0007], ["Se", 0.3853, 0.3874, 0.1329], ["Mo", 0.8842, 0.053, 0.0678], ["Se", 0.5509, 0.7194, 0.0013], ["Se", 0.5505, 0.7199, 0.133], ["Mo", 0.7179, 0.2204, 0.0666], ["Se", 0.3838, 0.8868, 0.0011], ["Se", 0.384, 0.8871, 0.1325], ["Mo", 0.8843, 0.5538, 0.0666], ["Se", 0.5514, 0.2208, 0.0006], ["Se", 0.5514, 0.2207, 0.1324], ["Mo", 0.0512, 0.8872, 0.067], ["Se", 0.7177, 0.5546, 0.0009], ["Se", 0.7175, 0.5533, 0.1325], ["Mo", 0.0504, 0.3874, 0.0668], ["Se", 0.719, 0.0529, 0.0021], ["Se", 0.7162, 0.0529, 0.1329], ["Hf", 0.9486, 0.9771, 0.6556], ["O", 0.2932, 0.6631, 0.4161], ["O", 0.0865, 0.3312, 0.6212], ["Ti", 0.1253, 0.6021, 0.6033], ["Ti", 0.1887, 0.2884, 0.8219], ["O", 0.8105, 0.5159, 0.3971], ["Hf", 0.2386, 0.7673, 0.7679], ["Hf", 0.4515, 0.7984, 0.6714], ["O", 0.8643, 0.9438, 0.3664], ["O", 0.837, 0.2502, 0.5654], ["Ti", 0.9787, 0.4076, 0.7794], ["O", 0.0019, 0.3803, 0.4627], ["Hf", 0.1831, 0.0297, 0.8559], ["O", 0.8486, 0.6703, 0.4813], ["O", 0.4956, 0.5516, 0.4321], ["O", 0.5924, 0.537, 0.7539], ["Hf", 0.8967, 0.2409, 0.6419], ["O", 0.3117, 0.3885, 0.7037], ["O", 0.1268, 0.0031, 0.6989], ["O", 0.0872, 0.7043, 0.4808], ["O", 0.609, 0.6778, 0.5315], ["O", 0.1132, 0.5441, 0.5402], ["O", 0.7452, 0.0189, 0.8161], ["O", 0.8354, 0.3033, 0.3484], ["O", 0.2264, 0.2075, 0.6341], ["O", 0.2473, 0.1936, 0.7804], ["O", 0.1643, 0.8823, 0.8018], ["O", 0.8531, 0.8698, 0.724], ["O", 0.3272, 0.6678, 0.7291], ["O", 0.5762, 0.9318, 0.7309], ["O", 0.0436, 0.5572, 0.4019], ["O", 0.3467, 0.915, 0.707], ["O", 0.5211, 0.7941, 0.5926], ["O", 0.2193, 0.3777, 0.4269], ["O", 0.9566, 0.4818, 0.6308], ["Hf", 0.4658, 0.9586, 0.5667], ["Ti", 0.065, 0.2547, 0.4704], ["O", 0.5645, 0.8879, 0.891], ["O", 0.2914, 0.7832, 0.6216], ["Ti", 0.5625, 0.885, 0.8049], ["O", 0.0138, 0.1982, 0.3296], ["O", 0.0657, 0.8923, 0.9054], ["O", 0.3981, 0.449, 0.5784], ["O", 0.7277, 0.2509, 0.6777], ["Ti", 0.4172, 0.6138, 0.5628], ["O", 0.4128, 0.2523, 0.5324], ["O", 0.3003, 0.4119, 0.3307], ["Ti", 0.2602, 0.3926, 0.634], ["Hf", 0.7323, 0.5297, 0.801], ["O", 0.9788, 0.3812, 0.7121], ["O", 0.3598, 0.2503, 0.4363], ["Ti", 0.1419, 0.5719, 0.467], ["O", 0.9384, 0.1269, 0.6992], ["O", 0.8831, 0.8996, 0.519], ["O", 0.5324, 0.7188, 0.3418], ["O", 0.3634, 0.8374, 0.5061], ["O", 0.1011, 0.5752, 0.7946], ["Hf", 0.8249, 0.4564, 0.6865], ["Hf", 0.5291, 0.2421, 0.4734], ["O", 0.8752, 0.7033, 0.8253], ["Hf", 0.3801, 0.5669, 0.3797], ["O", 0.3921, 0.8534, 0.8164], ["Ti", 0.8559, 0.1846, 0.3069], ["Hf", 0.3708, 0.8693, 0.4308], ["Hf", 0.2441, 0.1233, 0.5655], ["O", 0.4123, 0.0646, 0.4339], ["O", 0.1992, 0.857, 0.3957], ["O", 0.1754, 0.2506, 0.5219], ["Ti", 0.6574, 0.8786, 0.3683], ["O", 0.0897, 0.7507, 0.7102], ["O", 0.8186, 0.4206, 0.773], ["Hf", 0.8978, 0.0549, 0.7746], ["O", 0.5907, 0.4464, 0.4844], ["O", 0.3228, 0.553, 0.5037], ["O", 0.3116, 0.4619, 0.8161], ["O", 0.8761, 0.1131, 0.4715], ["Hf", 0.5408, 0.0955, 0.7081], ["O", 0.6872, 0.1603, 0.8915], ["Ti", 0.7495, 0.1656, 0.5093], ["Hf", 0.7244, 0.876, 0.5654], ["O", 0.5517, 0.727, 0.7997], ["Hf", 0.9856, 0.8172, 0.7644], ["Hf", 0.6995, 0.6514, 0.6841], ["O", 0.842, 0.631, 0.7267], ["O", 0.3333, 0.0241, 0.5969], ["O", 0.7196, 0.8064, 0.4334], ["O", 0.5573, 0.9237, 0.4082], ["O", 0.919, 0.7573, 0.3394], ["O", 0.5677, 0.1403, 0.5293], ["O", 0.0681, 0.734, 0.5901], ["O", 0.7248, 0.2758, 0.4553], ["Hf", 0.0172, 0.8168, 0.5269], ["Hf", 0.1895, 0.88, 0.6492], ["O", 0.2148, 0.1196, 0.3484], ["Ti", 0.2761, 0.1919, 0.7077], ["O", 0.4232, 0.1854, 0.6996], ["O", 0.8729, 0.2303, 0.2383], ["O", 0.0659, 0.9481, 0.5988], ["Hf", 0.2189, 0.0398, 0.419], ["Hf", 0.4273, 0.5683, 0.7556], ["O", 0.8537, 0.0474, 0.6079], ["O", 0.5334, 0.6719, 0.6835], ["O", 0.7167, 0.0161, 0.3182], ["Hf", 0.3739, 0.3916, 0.4876], ["O", 0.0117, 0.2579, 0.8015], ["O", 0.6961, 0.4972, 0.6498], ["Ti", 0.8936, 0.9555, 0.4461], ["O", 0.55, 0.9991, 0.6391], ["O", 0.6252, 0.3948, 0.8539], ["O", 0.0738, 0.125, 0.4268], ["O", 0.7912, 0.7977, 0.6256], ["O", 0.3716, 0.0962, 0.8758], ["Hf", 0.9828, 0.6966, 0.4121], ["O", 0.1793, 0.2018, 0.8799], ["O", 0.0071, 0.9881, 0.8072], ["O", 0.6535, 0.9842, 0.5292], ["O", 0.1809, 0.9915, 0.5037], ["Ti", 0.1801, 0.252, 0.3609], ["Ti", 0.67, 0.6294, 0.4729], ["O", 0.2906, 0.5727, 0.6195], ["Hf", 0.5582, 0.2005, 0.8546], ["Ti", 0.8659, 0.397, 0.408], ["O", 0.0091, 0.8842, 0.4349], ["O", 0.5723, 0.1461, 0.7836], ["H", 0.8985, 0.8322, 0.3452], ["H", 0.9255, 0.0274, 0.3476], ["H", 0.8487, 0.6883, 0.318], ["H", 0.9439, 0.2435, 0.214], ["H", 0.7438, 0.1393, 0.8693], ["H", 0.6096, 0.9824, 0.903], ["H", 0.986, 0.8138, 0.8917], ["H", 0.4721, 0.8488, 0.9028]]}, "definitions": "The barrier for holes is the channel's valence edge less the insulator's, and that for electrons is the insulator's conduction edge less the channel's. By our own rule, the glass's valence edge passes over one filled level for every 20 anions, which in oxides usually puts it 0.2 to 0.7 eV under the highest, and with nitrogen can put it further. Its conduction edge passes over up to as many empty levels that are spread over fewer than ten atoms.", "run_times": ["r²SCAN and HSE06 on the channel in our DFT code, 2 runs (3 to 12 atoms): 10 to 58 s each on 16 vCPUs (AMD EPYC).", "melt, quench and vibrations of the glass with PET-MAD, 6 runs (105 atoms): 1,919 to 3,175 s each on 4 vCPUs (AMD EPYC).", "r²SCAN relaxation of the glass in our DFT code, 6 runs (105 atoms): 136 to 359 s each on 16 vCPUs (AMD EPYC).", "levels of the glass in our DFT code, once with HSE06 and twice with dielectric-dependent PBE0, 6 runs (105 atoms): 445 to 846 s each on 16 vCPUs (AMD EPYC, Intel Xeon).", "melt and quench of the film with PET-MAD, 16 runs (132 atoms): 1,866 to 3,560 s each on 4 vCPUs (AMD EPYC).", "relaxation of the sheet on the film with PET-MAD and D3, 16 runs (168 atoms): 516 to 724 s each on 4 vCPUs (AMD EPYC).", "r²SCAN+rVV10 relaxation of the stack in our DFT code, 16 runs (168 atoms): 108 to 250 s each on 16 vCPUs (AMD EPYC, Intel Xeon)."]}